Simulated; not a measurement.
{"material": "W(110) on Ga₂O₃(010) (β-gallia structure)", "family": "metal films on oxides and halides", "design": {"metal": "W(110)", "substrate": "Ga2O3(010)"}, "interface": "W(110) on Ga₂O₃(010) (β-gallia structure)", "metal_structure": "bcc", "model": "A clean film on a clean face, at 0 K. It is strained to a common cell with at least six of its atoms to a layer, and never to a smaller one or a multiple of that, even where the two lattices match, so it usually meets the face at many different sites. The work of adhesion is the work to part them, or twice the metal's surface energy if that is less. The contact angle follows from it by the Young–Dupré equation.", "method": "r²SCAN+rVV10 with PAW at 450 eV, in the DFT code. The learned potential PET-MAD searched for the face's reconstruction and the film's placing, and DFT relaxed the lowest that it found, with the ceramic's lower half held and the film's outer layers rigid. There is no dipole correction. Each material's crystal and surface energy, and an insulator's band edges, were calculated once beforehand, and aren't among this design's timed runs.", "check_against_measurements": {"summary": "The work of adhesion was compared with published wetting, mostly read at second hand (Harding 1970, Ogino 1973, Li 1992, Gladkikh 2015, and others). Nearly all is of liquid drops, whose works were divided by 0.78, the median ratio of the liquids' measured tensions to the calculated surface energies. On 46 pairs, changes were 0.73 J/m² off, against 0.84 for predicting none, but changes of substrate alone were no better than predicting none, and Fe, Co and Ni on silica came out about 1 J/m² too low. So the least change is supported only for a change of metal. A single contact angle, fitted to all pairs, does better, at 0.60. Pairs that reacted in the laboratory were left out, though some are allowed here, such as Ti on MgO. The angle was not scored, and the height and the barrier are unchecked. Three pairs that were found later, on Y₂O₃ and BaTiO₃, were missed by 0.4 to 0.6 J/m², and leave those figures nearly as they are. Only 16 of the listed crystals were compared, so the rest are unchecked, as are films of Sb, Bi and compounds.", "properties": {"work of adhesion": {"bar": "missed, with an error in a change of 0.73 J/m² where at most 0.45 was allowed, and 73% of signs right where 80% were needed", "least_change_taken_as_resolved": "0.8 J/m²"}}, "failed": {"a work of adhesion's change between two substrates": "an error in a change of 0.68 J/m², against a bar of 0.45 and 0.60 for predicting no change"}}, "known_limit": "The work to part is the strained film's, while the metal's surface energy is the unstrained one. The contact angle, the cap on the work of adhesion and any interface energy therefore mix the two, and may be biased where the strain changes the film's area by over 5%, as it does in this cell. The size of that bias wasn't calculated.", "warnings": ["A barrier below about 1 eV may be no barrier at all, since r²SCAN's Fermi level stops near its own conduction edge, which lies up to 0.8 eV below HSE06's."], "caution": "Some of these results are doubtful; see the notes after them.", "work_of_adhesion_J_per_m2": 3.02, "work_to_part_J_per_m2": 3.02, "work_to_part_before_sides_relax_J_per_m2": 5.7, "work_to_part_by_PET_MAD_J_per_m2": 2.44, "contact_angle_degrees": 103, "metal_surface_energy_J_per_m2": 3.91, "ceramic_surface_energy_mean_of_both_faces_J_per_m2": 2.01, "first_layer_above_highest_ceramic_atom_angstrom": 1.15, "first_layer_to_nearest_ceramic_atom": {"W–Ga": {"least_angstrom": 2.43, "mean_angstrom": 2.74}, "W–O": {"least_angstrom": 2.0, "mean_angstrom": 2.16}}, "area_angstrom2": 137.4, "film_principal_strains": [0.0582, 0.0208], "angle_as_laid_between_film_shortest_in_plane_bond_and_face_shortest_repeat_degrees": 0.0, "k_mesh": [4, 1, 1], "electron_barrier_with_HSE06_edges_eV": 0.29, "ceramic_HSE06_gap_on_its_mesh_eV": 4.26, "barrier_range_over_the_middle_atoms_eV": 0.98, "barrier_definition": "The bulk's HSE06 conduction edge, lined up on the electrostatic potential at the slab's middle atoms, less the slab's r²SCAN+rVV10 Fermi level. The range is the span of those atoms' line-ups. That span is between single sites of a thin, relaxed slab, and isn't the mean's error. In 101 test designs the innermost atoms alone moved the mean by at most about 0.25 eV.", "bulk_HSE06_and_r2SCAN_edges_seconds_on_16_CPUs": 66, "structure_relaxed_by_PET_MAD": {"cell_angstrom": [[-1.368, 5.63, 0.0], [-23.037, -5.63, 0.0], [0.0, 0.0, 27.41]], "elements": ["Ga", "Ga", "Ga", "Ga", "Ga", "Ga", "Ga", "Ga", "O", "O", "O", "O", "O", "O", "O", "O", "O", "O", "O", "O", "Ga", "Ga", "Ga", "Ga", "Ga", "Ga", "Ga", "Ga", "O", "O", "O", "O", "O", "O", "O", "O", "O", "O", "O", "O", "Ga", "Ga", "Ga", "Ga", "Ga", "Ga", "Ga", "Ga", "O", "O", "O", "O", "O", "O", "O", "O", "O", "O", "O", "O", "Ga", "Ga", "Ga", "Ga", "Ga", "Ga", "Ga", "Ga", "O", "O", "O", "O", "O", "O", "O", "O", "O", "O", "O", "O", "Ga", "Ga", "Ga", "Ga", "Ga", "Ga", "Ga", "Ga", "O", "O", "O", "O", "O", "O", "O", "O", "O", "O", "O", "O", "Ga", "Ga", "Ga", "Ga", "Ga", "Ga", "Ga", "Ga", "O", "O", "O", "O", "O", "O", "O", "O", "O", "O", "O", "O", "W", "W", "W", "W", "W", "W", "W", "W", "W", "W", "W", "W", "W", "W", "W", "W", "W", "W", "W", "W", "W", "W", "W", "W", "W", "W", "W", "W", "W", "W", "W", "W", "W", "W", "W", "W", "W", "W", "W", "W", "W", "W", "W", "W", "W", "W", "W", "W", "W", "W", "W", "W", "W", "W", "W", "W", "W", "W", "W", "W", "W", "W", "W", "W", "W", "W", "W", "W", "W", "W", "W", "W"], "positions_angstrom": [[-5.7, 4.509, 5.843], [-16.534, -1.121, 5.843], [-7.867, 1.117, 5.842], [-18.702, -4.513, 5.842], [-2.08, 0.945, 5.85], [-14.282, 0.945, 5.85], [-10.122, -0.947, 5.85], [-22.324, -0.947, 5.85], [-4.823, 3.044, 5.566], [-15.657, -2.587, 5.566], [-8.747, 2.581, 5.566], [-19.581, -3.049, 5.566], [-24.006, -1.414, 5.524], [-11.804, -1.414, 5.524], [-12.6, 1.412, 5.524], [-0.398, 1.412, 5.524], [-8.323, -0.578, 5.501], [-20.525, -0.578, 5.501], [-3.879, 0.574, 5.5], [-16.081, 0.574, 5.5], [-11.604, 1.645, 7.02], [-22.439, -3.985, 7.02], [-1.965, 3.984, 7.02], [-12.8, -1.646, 7.02], [-8.916, 3.665, 7.067], [-19.751, -1.966, 7.067], [-4.653, 1.963, 7.068], [-15.488, -3.667, 7.068], [-10.246, 0.399, 7.186], [-22.448, 0.399, 7.186], [-1.957, -0.401, 7.186], [-14.159, -0.401, 7.186], [-6.508, 1.296, 7.074], [-18.71, 1.296, 7.074], [-5.693, -1.298, 7.073], [-17.896, -1.298, 7.073], [-2.647, 2.23, 7.177], [-14.849, 2.23, 7.177], [-9.554, -2.232, 7.177], [-21.756, -2.232, 7.177], [-4.714, -1.15, 8.649], [-16.916, -1.15, 8.649], [-7.489, 1.15, 8.649], [-19.691, 1.15, 8.649], [-2.152, 0.874, 8.649], [-14.354, 0.874, 8.649], [-10.05, -0.874, 8.649], [-22.253, -0.874, 8.649], [-4.843, 3.133, 8.649], [-15.678, -2.498, 8.649], [-8.727, 2.498, 8.649], [-19.561, -3.133, 8.649], [-1.057, 4.171, 8.649], [-11.892, -1.46, 8.649], [-12.513, 1.46, 8.649], [-23.347, -4.171, 8.649], [-8.061, -0.622, 8.649], [-20.263, -0.622, 8.649], [-4.141, 0.622, 8.649], [-16.343, 0.622, 8.649], [-11.503, 1.663, 10.153], [-22.272, -3.957, 10.122], [-2.118, 3.991, 10.11], [-12.915, -1.643, 10.153], [-8.879, 3.686, 10.099], [-19.731, -1.93, 10.14], [-4.694, 1.931, 10.117], [-15.529, -3.69, 10.123], [-10.197, 0.368, 10.131], [-22.41, 0.317, 10.191], [-2.047, -0.354, 10.182], [-14.142, -0.284, 10.215], [-6.504, 1.305, 10.21], [-18.758, 1.327, 10.285], [-5.661, -1.39, 10.213], [-17.912, -1.298, 10.236], [-2.701, 2.216, 10.139], [-14.84, 2.226, 10.192], [-9.555, -2.2, 10.181], [-21.72, -2.197, 10.192], [-4.669, -1.215, 11.771], [-16.908, -0.989, 11.798], [-7.574, 1.079, 11.723], [-19.744, 1.058, 11.891], [-2.185, 0.981, 11.523], [-14.334, 0.941, 11.698], [-9.996, -0.866, 11.532], [-22.295, -0.851, 11.702], [-4.819, 3.05, 11.727], [-15.815, -2.427, 11.628], [-8.754, 2.463, 11.612], [-19.448, -3.117, 11.732], [-1.082, 4.124, 11.619], [-11.829, -1.406, 11.686], [-12.416, 1.408, 11.748], [-23.362, -4.336, 11.576], [-8.01, -0.73, 11.621], [-20.273, -0.703, 11.76], [-4.113, 0.564, 11.745], [-16.372, 0.76, 11.621], [-11.512, 0.889, 13.265], [-22.731, -4.118, 13.271], [-1.704, 3.716, 13.268], [-12.81, -1.591, 13.275], [-8.856, 3.648, 13.071], [-20.047, -2.12, 13.185], [-4.693, 1.796, 13.166], [-15.387, -3.492, 13.061], [-9.805, 0.185, 13.108], [-22.51, 0.461, 13.2], [-2.716, -0.961, 14.232], [-14.293, -0.363, 13.192], [-6.651, 1.414, 13.255], [-19.51, 0.888, 13.896], [-5.721, -1.244, 13.27], [-17.213, -0.764, 13.659], [-2.338, 1.886, 13.172], [-14.847, 2.314, 13.064], [-10.263, -2.788, 14.209], [-21.99, -2.276, 13.077], [-19.883, -0.639, 15.396], [-20.409, 2.197, 15.353], [-22.788, 0.489, 15.263], [-25.22, -0.731, 15.378], [-27.541, -2.501, 15.485], [-22.18, -2.18, 15.293], [-25.865, 1.988, 15.348], [-28.112, 0.378, 15.412], [-30.499, -1.258, 15.298], [-32.886, -2.67, 15.365], [-35.268, -4.294, 15.576], [-29.846, -4.044, 15.246], [-33.605, 0.246, 15.292], [-35.814, -1.442, 15.429], [-38.167, -3.241, 15.353], [-40.622, -4.672, 15.157], [-37.436, -5.826, 15.233], [-41.292, -1.858, 15.284], [-18.334, -1.22, 17.459], [-19.012, 1.583, 17.497], [-21.348, 0.002, 17.485], [-23.684, -1.524, 17.497], [-26.016, -3.055, 17.518], [-22.053, 2.802, 17.465], [-24.354, 1.294, 17.49], [-26.729, -0.226, 17.558], [-29.062, -1.846, 17.492], [-31.352, -3.382, 17.506], [-33.664, -4.94, 17.52], [-29.746, 0.951, 17.498], [-32.054, -0.549, 17.465], [-34.371, -2.105, 17.566], [-36.784, -3.699, 17.56], [-39.064, -5.309, 17.452], [-37.434, -0.911, 17.496], [-39.737, -2.479, 17.434], [-19.856, -0.59, 19.674], [-20.54, 2.225, 19.674], [-22.872, 0.661, 19.674], [-25.203, -0.903, 19.674], [-27.535, -2.467, 19.674], [-22.188, -2.154, 19.674], [-25.887, 1.912, 19.674], [-28.219, 0.348, 19.674], [-30.55, -1.216, 19.674], [-32.882, -2.78, 19.674], [-35.214, -4.344, 19.674], [-29.866, -4.031, 19.674], [-33.566, 0.036, 19.674], [-35.898, -1.528, 19.674], [-38.229, -3.092, 19.674], [-40.561, -4.656, 19.674], [-37.545, -5.908, 19.674], [-41.245, -1.841, 19.674], [-18.348, -1.216, 21.91], [-19.032, 1.6, 21.91], [-21.364, 0.036, 21.91], [-23.695, -1.528, 21.91], [-26.027, -3.092, 21.91], [-22.048, 2.851, 21.91], [-24.379, 1.287, 21.91], [-26.711, -0.277, 21.91], [-29.043, -1.841, 21.91], [-31.374, -3.405, 21.91], [-33.706, -4.969, 21.91], [-29.727, 0.974, 21.91], [-32.058, -0.59, 21.91], [-34.39, -2.154, 21.91], [-36.722, -3.718, 21.91], [-39.053, -5.282, 21.91], [-37.406, -0.903, 21.91], [-39.737, -2.467, 21.91]]}, "structure_relaxed_by_DFT": {"cell_angstrom": [[-1.368, 5.63, 0.0], [-23.037, -5.63, 0.0], [0.0, 0.0, 27.41]], "elements": ["Ga", "Ga", "Ga", "Ga", "Ga", "Ga", "Ga", "Ga", "O", "O", "O", "O", "O", "O", "O", "O", "O", "O", "O", "O", "Ga", "Ga", "Ga", "Ga", "Ga", "Ga", "Ga", "Ga", "O", "O", "O", "O", "O", "O", "O", "O", "O", "O", "O", "O", "Ga", "Ga", "Ga", "Ga", "Ga", "Ga", "Ga", "Ga", "O", "O", "O", "O", "O", "O", "O", "O", "O", "O", "O", "O", "Ga", "Ga", "Ga", "Ga", "Ga", "Ga", "Ga", "Ga", "O", "O", "O", "O", "O", "O", "O", "O", "O", "O", "O", "O", "Ga", "Ga", "Ga", "Ga", "Ga", "Ga", "Ga", "Ga", "O", "O", "O", "O", "O", "O", "O", "O", "O", "O", "O", "O", "Ga", "Ga", "Ga", "Ga", "Ga", "Ga", "Ga", "Ga", "O", "O", "O", "O", "O", "O", "O", "O", "O", "O", "O", "O", "W", "W", "W", "W", "W", "W", "W", "W", "W", "W", "W", "W", "W", "W", "W", "W", "W", "W", "W", "W", "W", "W", "W", "W", "W", "W", "W", "W", "W", "W", "W", "W", "W", "W", "W", "W", "W", "W", "W", "W", "W", "W", "W", "W", "W", "W", "W", "W", "W", "W", "W", "W", "W", "W", "W", "W", "W", "W", "W", "W", "W", "W", "W", "W", "W", "W", "W", "W", "W", "W", "W", "W"], "positions_angstrom": [[-5.7, 4.509, 5.843], [-16.534, -1.121, 5.843], [-7.867, 1.117, 5.842], [-18.702, -4.513, 5.842], [-2.08, 0.945, 5.85], [-14.282, 0.945, 5.85], [-10.122, -0.947, 5.85], [-22.324, -0.947, 5.85], [-4.823, 3.044, 5.566], [-15.657, -2.587, 5.566], [-8.747, 2.581, 5.566], [-19.581, -3.049, 5.566], [-24.006, -1.414, 5.524], [-11.804, -1.414, 5.524], [-12.6, 1.412, 5.524], [-0.398, 1.412, 5.524], [-8.323, -0.578, 5.501], [-20.525, -0.578, 5.501], [-3.879, 0.574, 5.5], [-16.081, 0.574, 5.5], [-11.604, 1.645, 7.02], [-22.439, -3.985, 7.02], [-1.965, 3.984, 7.02], [-12.8, -1.646, 7.02], [-8.916, 3.665, 7.067], [-19.751, -1.966, 7.067], [-4.653, 1.963, 7.068], [-15.488, -3.667, 7.068], [-10.246, 0.399, 7.186], [-22.448, 0.399, 7.186], [-1.957, -0.401, 7.186], [-14.159, -0.401, 7.186], [-6.508, 1.296, 7.074], [-18.71, 1.296, 7.074], [-5.693, -1.298, 7.073], [-17.896, -1.298, 7.073], [-2.647, 2.23, 7.177], [-14.849, 2.23, 7.177], [-9.554, -2.232, 7.177], [-21.756, -2.232, 7.177], [-4.714, -1.15, 8.649], [-16.916, -1.15, 8.649], [-7.489, 1.15, 8.649], [-19.691, 1.15, 8.649], [-2.152, 0.874, 8.649], [-14.354, 0.874, 8.649], [-10.05, -0.874, 8.649], [-22.253, -0.874, 8.649], [-4.843, 3.133, 8.649], [-15.678, -2.498, 8.649], [-8.727, 2.498, 8.649], [-19.561, -3.133, 8.649], [-1.057, 4.171, 8.649], [-11.892, -1.46, 8.649], [-12.513, 1.46, 8.649], [-23.347, -4.171, 8.649], [-8.061, -0.622, 8.649], [-20.263, -0.622, 8.649], [-4.141, 0.622, 8.649], [-16.343, 0.622, 8.649], [-11.499, 1.674, 10.146], [-22.27, -3.952, 10.134], [-2.123, 3.981, 10.112], [-12.921, -1.646, 10.161], [-8.878, 3.686, 10.115], [-19.729, -1.932, 10.158], [-4.691, 1.928, 10.132], [-15.535, -3.69, 10.128], [-10.208, 0.371, 10.112], [-22.407, 0.324, 10.162], [-2.041, -0.354, 10.157], [-14.15, -0.291, 10.183], [-6.506, 1.315, 10.195], [-18.759, 1.332, 10.267], [-5.667, -1.384, 10.198], [-17.907, -1.302, 10.222], [-2.693, 2.205, 10.109], [-14.843, 2.223, 10.152], [-9.56, -2.189, 10.156], [-21.712, -2.198, 10.147], [-4.676, -1.199, 11.776], [-16.89, -0.999, 11.794], [-7.561, 1.09, 11.732], [-19.736, 1.057, 11.898], [-2.173, 0.977, 11.516], [-14.364, 0.932, 11.692], [-9.999, -0.857, 11.524], [-22.282, -0.833, 11.696], [-4.814, 3.083, 11.68], [-15.8, -2.43, 11.594], [-8.773, 2.451, 11.593], [-19.443, -3.122, 11.713], [-1.041, 4.113, 11.56], [-11.834, -1.378, 11.666], [-12.464, 1.431, 11.684], [-23.359, -4.349, 11.56], [-8.021, -0.714, 11.596], [-20.268, -0.696, 11.713], [-4.122, 0.58, 11.706], [-16.382, 0.75, 11.583], [-11.604, 0.859, 13.2], [-22.731, -4.126, 13.276], [-1.643, 3.733, 13.23], [-12.851, -1.584, 13.254], [-8.892, 3.639, 13.072], [-20.068, -2.124, 13.171], [-4.651, 1.841, 13.142], [-15.4, -3.496, 13.054], [-9.874, 0.144, 13.114], [-22.516, 0.454, 13.149], [-2.756, -0.974, 14.167], [-14.311, -0.379, 13.117], [-6.606, 1.436, 13.228], [-19.478, 0.879, 13.874], [-5.77, -1.247, 13.23], [-17.196, -0.779, 13.639], [-2.358, 1.94, 13.103], [-14.871, 2.314, 13.018], [-10.205, -2.875, 14.134], [-21.982, -2.288, 13.008], [-19.848, -0.664, 15.349], [-20.42, 2.18, 15.326], [-22.742, 0.513, 15.243], [-25.234, -0.785, 15.334], [-27.48, -2.567, 15.441], [-22.155, -2.204, 15.271], [-25.872, 1.952, 15.295], [-28.116, 0.302, 15.398], [-30.461, -1.296, 15.281], [-32.875, -2.718, 15.335], [-35.208, -4.356, 15.529], [-29.84, -4.016, 15.241], [-33.55, 0.193, 15.257], [-35.752, -1.516, 15.35], [-38.121, -3.208, 15.33], [-40.589, -4.686, 15.132], [-37.438, -5.883, 15.245], [-41.209, -1.877, 15.258], [-18.287, -1.235, 17.402], [-18.987, 1.561, 17.439], [-21.314, -0.011, 17.442], [-23.646, -1.544, 17.435], [-25.973, -3.087, 17.469], [-22.017, 2.798, 17.429], [-24.32, 1.268, 17.439], [-26.692, -0.256, 17.509], [-29.016, -1.869, 17.458], [-31.314, -3.407, 17.462], [-33.62, -4.971, 17.468], [-29.709, 0.94, 17.456], [-32.005, -0.584, 17.414], [-34.331, -2.145, 17.502], [-36.719, -3.716, 17.495], [-39.014, -5.338, 17.397], [-37.376, -0.928, 17.452], [-39.691, -2.532, 17.402], [-19.814, -0.616, 19.623], [-20.498, 2.2, 19.623], [-22.829, 0.636, 19.623], [-25.161, -0.928, 19.623], [-27.493, -2.492, 19.623], [-22.145, -2.18, 19.623], [-25.845, 1.887, 19.623], [-28.177, 0.323, 19.623], [-30.508, -1.241, 19.623], [-32.84, -2.805, 19.623], [-35.171, -4.369, 19.623], [-29.824, -4.056, 19.623], [-33.524, 0.01, 19.623], [-35.855, -1.554, 19.623], [-38.187, -3.118, 19.623], [-40.519, -4.682, 19.623], [-37.503, -5.933, 19.623], [-41.203, -1.867, 19.623], [-18.306, -1.241, 21.859], [-18.99, 1.574, 21.859], [-21.322, 0.01, 21.859], [-23.653, -1.554, 21.859], [-25.985, -3.118, 21.859], [-22.006, 2.825, 21.859], [-24.337, 1.261, 21.859], [-26.669, -0.303, 21.859], [-29.0, -1.867, 21.859], [-31.332, -3.431, 21.859], [-33.664, -4.995, 21.859], [-29.684, 0.948, 21.859], [-32.016, -0.616, 21.859], [-34.348, -2.18, 21.859], [-36.679, -3.744, 21.859], [-39.011, -5.308, 21.859], [-37.363, -0.928, 21.859], [-39.695, -2.492, 21.859]]}, "notes_on_the_results": {"warnings": ["This interface has reacted: the film has pulled 1 O free of every bond to the ceramic. So these works are not those of an intact interface.", "The ceramic's highest atom, from which the height is taken, is one O that stands 0.87 Å higher than the top of the bare face. It needn't have risen alone."]}, "run_times": ["search of a film's placings with PET-MAD (192 atoms): 235 s on 16 vCPUs (AMD EPYC).", "r²SCAN+rVV10 relaxation of a slab, 6 runs (72 to 192 atoms): 72 to 856 s each on 16 vCPUs (AMD EPYC, Intel Xeon).", "r²SCAN+rVV10 levels of a slab (192 atoms): 144 s on 16 vCPUs (Intel Xeon)."]}